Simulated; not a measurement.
{"formula": "Y2TeSeS", "space_group": "C2/m", "property": "electric field gradients and quadrupole couplings", "method": {"name": "r²SCAN+rVV10", "program": "dft", "known_error": "In our tests on 74 crystals, 83 quadrupole couplings of various elements lay typically 10% from the measured ones, and within 25% four times in five, though small ones can be far off."}, "notes": ["The gradients are for atoms at rest. Vzz is the tensor's principal value of largest size. A coupling is the size of eQVzz/h, for the isotope's tabulated quadrupole moment Q (Stone, IAEA, INDC(NDS)-0833, 2021). A site's number counts its element's sites in the structure's order.", "Spin–orbit coupling is left out, which can move the gradients at and beside Te. In our tests it moved some heavy elements' by next to nothing, and Bi's in Bi₂Se₃ by over half.", "The remaining notes are on the crystal's structure and ground state.", "The gap in r²SCAN+rVV10 is typically 20 to 30% too narrow, by our tests."], "structure": {"cell": {"a": 16.117, "b": 4.362, "c": 11.047, "beta": 132.15}, "sites": [["Y", "4i", 0.0977, 0, 0.3656], ["Y", "4i", 0.3254, 0, 0.9352], ["Te", "4i", 0.3113, 0, 0.3704], ["Se", "4i", 0.4349, 0, 0.8121], ["S", "4i", 0.1311, 0, 0.8759]], "relaxed_in": "r²SCAN+rVV10", "starting_structure": "a calculated one from the Alexandria database"}, "values": {"sites": {"Y1": {"Vzz_1e21_V_per_m2": 7.42, "asymmetry": 0.43}, "Y2": {"Vzz_1e21_V_per_m2": -5.87, "asymmetry": 0.15}, "Te": {"Vzz_1e21_V_per_m2": 2.74, "asymmetry": 0.68}, "Se": {"Vzz_1e21_V_per_m2": 1.08, "asymmetry": 0.43}, "S": {"Vzz_1e21_V_per_m2": 0.67, "asymmetry": 0.7, "Vzz_axis": "at 90° to its shortest bond (to Y)", "isotope": "33S", "quadrupole_coupling_size_MHz": 1.13, "highest_NQR_line_MHz": 0.607}}}, "ground_state": {"method": "r²SCAN+rVV10", "program": "dft", "energy_above_hull_meV_per_atom": 108, "magnetic_order": "none"}, "notes_on_the_results": {"notes": ["By Löwdin's projections, S's p orbital along the axis of Vzz holds 1.62 electrons, and the two across it 1.60 each on average. These counts move charge from anions to cations, so they compare only between sites with like neighbours, and to about 0.03 electron. In our tests an imbalance of under 0.2 electron followed the gradient poorly."]}, "run_times": {"this_property": ["r²SCAN+rVV10 single point with electric field gradients (10 atoms, 160 k-points): 8 s on 16 vCPUs (AMD EPYC).", "r²SCAN+rVV10 single point (10 atoms, 160 k-points): 10 s on 16 vCPUs (AMD EPYC).", "Together these used 4.8 vCPU-minutes."]}}